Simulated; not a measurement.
{"material": "Re(0001) on CaO(110) (rock salt structure)", "family": "metal films on oxides and halides", "design": {"metal": "Re(0001)", "substrate": "CaO(110)"}, "interface": "Re(0001) on CaO(110) (rock salt structure)", "metal_structure": "hcp", "model": "A clean film on a clean face, at 0 K. It is strained to a common cell with at least six of its atoms to a layer, and never to a smaller one or a multiple of that, even where the two lattices match, so it usually meets the face at many different sites. The work of adhesion is the work to part them, or twice the metal's surface energy if that is less. The contact angle follows from it by the Young–Dupré equation.", "method": "r²SCAN+rVV10 with PAW at 450 eV, in the DFT code. The learned potential PET-MAD searched for the face's reconstruction and the film's placing, and DFT relaxed the lowest that it found, with the ceramic's lower half held and the film's outer layers rigid. There is no dipole correction. Each material's crystal and surface energy, and an insulator's band edges, were calculated once beforehand, and aren't among this design's timed runs.", "check_against_measurements": {"summary": "The work of adhesion was compared with published wetting, mostly read at second hand (Harding 1970, Ogino 1973, Li 1992, Gladkikh 2015, and others). Nearly all is of liquid drops, whose works were divided by 0.78, the median ratio of the liquids' measured tensions to the calculated surface energies. On 46 pairs, changes were 0.73 J/m² off, against 0.84 for predicting none, but changes of substrate alone were no better than predicting none, and Fe, Co and Ni on silica came out about 1 J/m² too low. So the least change is supported only for a change of metal. A single contact angle, fitted to all pairs, does better, at 0.60. Pairs that reacted in the laboratory were left out, though some are allowed here, such as Ti on MgO. The angle was not scored, and the height and the barrier are unchecked. Three pairs that were found later, on Y₂O₃ and BaTiO₃, were missed by 0.4 to 0.6 J/m², and leave those figures nearly as they are. Only 16 of the listed crystals were compared, so the rest are unchecked, as are films of Sb, Bi and compounds.", "properties": {"work of adhesion": {"bar": "missed, with an error in a change of 0.73 J/m² where at most 0.45 was allowed, and 73% of signs right where 80% were needed", "least_change_taken_as_resolved": "0.8 J/m²"}}, "failed": {"a work of adhesion's change between two substrates": "an error in a change of 0.68 J/m², against a bar of 0.45 and 0.60 for predicting no change"}}, "work_of_adhesion_J_per_m2": 1.67, "work_to_part_J_per_m2": 1.67, "work_to_part_before_sides_relax_J_per_m2": 2.53, "work_to_part_by_PET_MAD_J_per_m2": 1.56, "given_back_as_sides_relax_J_per_m2": {"film": 0.7, "ceramic": 0.16}, "contact_angle_degrees": 119, "metal_surface_energy_J_per_m2": 3.21, "ceramic_surface_energy_mean_of_both_faces_J_per_m2": 1.89, "first_layer_above_highest_ceramic_atom_angstrom": 2.34, "first_layer_to_nearest_ceramic_atom": {"Re–Ca": {"least_angstrom": 2.74, "mean_angstrom": 3.15, "film_atoms": 10, "film_atoms_near_the_least": 4, "near_means_within_angstrom": 0.35}, "Re–O": {"least_angstrom": 2.14, "mean_angstrom": 3.0, "film_atoms": 10, "film_atoms_near_the_least": 4, "near_means_within_angstrom": 0.35}}, "in_the_top_angstrom_of_a_cell_of_the_bare_face": "1 Ca and 1 O", "area_angstrom2": 64.6, "film_principal_strains": [0.0026, -0.0177], "angle_as_laid_between_film_shortest_in_plane_bond_and_face_shortest_repeat_degrees": 0.0, "k_mesh": [5, 2, 1], "electron_barrier_with_HSE06_edges_eV": 1.78, "ceramic_HSE06_gap_on_its_mesh_eV": 5.31, "barrier_range_over_the_middle_atoms_eV": 0.58, "barrier_definition": "The bulk's HSE06 conduction edge, lined up on the electrostatic potential at the slab's middle atoms, less the slab's r²SCAN+rVV10 Fermi level. The range is the span of those atoms' line-ups. That span is between single sites of a thin, relaxed slab, and isn't the mean's error. In 173 test designs the innermost atoms alone moved the mean by at most about 0.25 eV.", "bulk_HSE06_and_r2SCAN_edges_seconds_on_16_CPUs": 8, "structure_relaxed_by_PET_MAD": {"cell_angstrom": [[0.0, 4.78, 0.0], [-13.519, 0.0, 0.0], [0.0, 0.0, 26.79]], "elements": ["Ca", "Ca", "Ca", "Ca", "O", "O", "O", "O", "Ca", "Ca", "Ca", "Ca", "O", "O", "O", "O", "Ca", "Ca", "Ca", "Ca", "O", "O", "O", "O", "Ca", "Ca", "Ca", "Ca", "O", "O", "O", "O", "Ca", "Ca", "Ca", "Ca", "O", "O", "O", "O", "Re", "Re", "Re", "Re", "Re", "Re", "Re", "Re", "Re", "Re", "Re", "Re", "Re", "Re", "Re", "Re", "Re", "Re", "Re", "Re", "Re", "Re", "Re", "Re", "Re", "Re", "Re", "Re", "Re", "Re", "Re", "Re", "Re", "Re", "Re", "Re", "Re", "Re", "Re", "Re"], "positions_angstrom": [[-8.452, 2.391, 5.5], [-5.073, 2.391, 5.5], [-1.693, 2.391, 5.5], [-11.832, 2.391, 5.5], [-8.449, 4.779, 5.531], [-5.069, 4.779, 5.531], [-1.689, 4.779, 5.531], [-11.828, 4.779, 5.531], [-10.138, 4.778, 7.042], [-6.759, 4.778, 7.042], [-3.379, 4.778, 7.042], [-13.518, 4.778, 7.042], [-10.14, 2.39, 7.043], [-6.76, 2.39, 7.043], [-3.38, 2.39, 7.043], [-0.001, 2.39, 7.043], [-8.45, 2.39, 8.796], [-5.07, 2.39, 8.796], [-1.69, 2.39, 8.796], [-11.829, 2.39, 8.796], [-8.45, 0.0, 8.796], [-5.07, 0.0, 8.796], [-1.69, 0.0, 8.796], [-11.829, 0.0, 8.796], [-10.134, -0.001, 10.508], [-6.67, 0.0, 10.482], [-3.38, 0.003, 10.484], [-13.606, 0.0, 10.479], [-10.14, 2.388, 10.53], [-6.732, 2.39, 10.457], [-3.381, 2.394, 10.443], [-0.03, 2.39, 10.457], [-8.368, 2.387, 12.074], [-5.019, 2.392, 12.086], [-1.74, 2.391, 12.084], [-11.911, 2.387, 12.074], [-8.144, 4.775, 12.208], [-4.939, 4.793, 12.199], [-1.829, 4.792, 12.199], [-12.149, 4.774, 12.215], [-10.141, 4.758, 14.745], [-8.842, 7.142, 14.805], [-12.704, 4.771, 14.202], [-11.446, 7.145, 14.807], [-15.513, 4.777, 14.288], [-14.109, 7.181, 14.727], [-18.292, 4.779, 14.291], [-16.901, 7.189, 14.71], [-21.102, 4.772, 14.195], [-19.696, 7.185, 14.724], [-11.535, 5.527, 16.841], [-10.144, 7.956, 16.916], [-14.218, 5.521, 16.72], [-12.864, 7.986, 16.85], [-16.905, 5.52, 16.721], [-15.557, 7.976, 16.792], [-19.591, 5.522, 16.717], [-18.251, 7.976, 16.791], [-8.754, 5.526, 16.842], [-20.942, 7.986, 16.849], [-10.143, 4.757, 19.065], [-8.791, 7.147, 19.065], [-12.847, 4.757, 19.065], [-11.495, 7.147, 19.065], [-15.551, 4.757, 19.065], [-14.199, 7.147, 19.065], [-18.255, 4.757, 19.065], [-16.903, 7.147, 19.065], [-20.958, 4.757, 19.065], [-19.607, 7.147, 19.065], [-11.495, 5.554, 21.29], [-10.143, 7.943, 21.29], [-14.199, 5.554, 21.29], [-12.847, 7.943, 21.29], [-16.903, 5.554, 21.29], [-15.551, 7.943, 21.29], [-19.607, 5.554, 21.29], [-18.255, 7.943, 21.29], [-8.791, 5.554, 21.29], [-20.958, 7.943, 21.29]]}, "structure_relaxed_by_DFT": {"cell_angstrom": [[0.0, 4.78, 0.0], [-13.519, 0.0, 0.0], [0.0, 0.0, 26.79]], "elements": ["Ca", "Ca", "Ca", "Ca", "O", "O", "O", "O", "Ca", "Ca", "Ca", "Ca", "O", "O", "O", "O", "Ca", "Ca", "Ca", "Ca", "O", "O", "O", "O", "Ca", "Ca", "Ca", "Ca", "O", "O", "O", "O", "Ca", "Ca", "Ca", "Ca", "O", "O", "O", "O", "Re", "Re", "Re", "Re", "Re", "Re", "Re", "Re", "Re", "Re", "Re", "Re", "Re", "Re", "Re", "Re", "Re", "Re", "Re", "Re", "Re", "Re", "Re", "Re", "Re", "Re", "Re", "Re", "Re", "Re", "Re", "Re", "Re", "Re", "Re", "Re", "Re", "Re", "Re", "Re"], "positions_angstrom": [[-8.452, 2.391, 5.5], [-5.073, 2.391, 5.5], [-1.693, 2.391, 5.5], [-11.832, 2.391, 5.5], [-8.449, 4.779, 5.531], [-5.069, 4.779, 5.531], [-1.689, 4.779, 5.531], [-11.828, 4.779, 5.531], [-10.138, 4.778, 7.042], [-6.759, 4.778, 7.042], [-3.379, 4.778, 7.042], [-13.518, 4.778, 7.042], [-10.14, 2.39, 7.043], [-6.76, 2.39, 7.043], [-3.38, 2.39, 7.043], [-0.001, 2.39, 7.043], [-8.45, 2.39, 8.796], [-5.07, 2.39, 8.796], [-1.69, 2.39, 8.796], [-11.829, 2.39, 8.796], [-8.45, 0.0, 8.796], [-5.07, 0.0, 8.796], [-1.69, 0.0, 8.796], [-11.829, 0.0, 8.796], [-10.139, -0.001, 10.518], [-6.697, -0.003, 10.486], [-3.38, -0.006, 10.5], [-13.582, -0.003, 10.486], [-10.14, 2.388, 10.49], [-6.746, 2.387, 10.449], [-3.38, 2.385, 10.45], [-0.014, 2.387, 10.449], [-8.396, 2.39, 12.039], [-5.039, 2.378, 12.061], [-1.722, 2.379, 12.06], [-11.883, 2.39, 12.039], [-8.25, 4.774, 12.191], [-5.003, 4.768, 12.145], [-1.758, 4.768, 12.146], [-12.03, 4.774, 12.192], [-10.144, 4.835, 14.662], [-8.836, 7.2, 14.747], [-12.75, 4.805, 14.207], [-11.452, 7.2, 14.748], [-15.519, 4.793, 14.339], [-14.132, 7.187, 14.695], [-18.287, 4.792, 14.34], [-16.903, 7.16, 14.695], [-21.056, 4.805, 14.207], [-19.676, 7.187, 14.695], [-11.53, 5.572, 16.718], [-10.144, 7.987, 16.816], [-14.22, 5.58, 16.669], [-12.863, 8.041, 16.737], [-16.904, 5.574, 16.677], [-15.557, 8.017, 16.724], [-19.588, 5.58, 16.669], [-18.25, 8.017, 16.723], [-8.758, 5.572, 16.718], [-20.945, 8.041, 16.737], [-10.145, 4.82, 19.009], [-8.793, 7.21, 19.009], [-12.848, 4.82, 19.009], [-11.497, 7.21, 19.009], [-15.552, 4.82, 19.009], [-14.2, 7.21, 19.009], [-18.256, 4.82, 19.009], [-16.904, 7.21, 19.009], [-20.96, 4.82, 19.009], [-19.608, 7.21, 19.009], [-11.497, 5.616, 21.234], [-10.145, 8.006, 21.234], [-14.2, 5.616, 21.234], [-12.848, 8.006, 21.234], [-16.904, 5.616, 21.234], [-15.552, 8.006, 21.234], [-19.608, 5.616, 21.234], [-18.256, 8.006, 21.234], [-8.793, 5.616, 21.234], [-20.96, 8.006, 21.234]]}, "run_times": ["search of a film's placings with PET-MAD (80 atoms): 45 s on 16 vCPUs (AMD EPYC).", "r²SCAN+rVV10 relaxation of a slab, 5 runs (40 to 80 atoms): 20 to 267 s each on 16 vCPUs (AMD EPYC, Intel Xeon).", "r²SCAN+rVV10 levels of a slab (80 atoms): 58 s on 16 vCPUs (AMD EPYC)."]}